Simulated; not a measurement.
{"property": "core-level binding energies and their shifts (XPS)", "surface": "bare Ru(0001)", "species": "What this step leaves on the surface.", "step": "Dissociative adsorption, on bare Ru(0001): Hf(NMe₂)₄ dissociates at its bond to NMe₂", "equation": "Hf(NMe₂)₄ → Hf(NMe₂)₃* + NMe₂*", "notation": "A star marks what is bound to the surface. NMe₂ is dimethylamido.", "molecules": ["Hf(NMe₂)₄, tetrakis(dimethylamido)hafnium (TDMAH)"], "structure_from": "r²SCAN+rVV10 in our DFT code relaxed it, after a search with a learned potential. In that functional the step's energy is -4.07 eV, where a negative one is downhill. That doesn't show that the step occurs, and the product may have lower forms.", "series": ["Core levels after a step on several surfaces: Hf(NMe₂)₄ dissociates at its bond to NMe₂, changing the surface", "Core levels after a step on bare Ru(0001): M(NMe₂)₄ dissociates at its bond to NMe₂, changing the central atom M", "Core levels after a step on bare Ru(0001): HfL₄ dissociates at its bond to L, changing the ligand L"], "slab": "The slab was cut from the bulk crystal, with 4 atomic layers. The lowest 2 are held at the bulk's places. Here its cell has 64 Ru, Hf, 8 C, 4 N and 24 H in all, on 1.01 nm², which makes 0.99 of the added species per nm².", "definition": "A binding energy is the energy that takes one electron out of that atom's core shell, with the other electrons relaxed and the nuclei held, as in the main line of an X-ray photoelectron spectrum (XPS). It counts from the Fermi level. For a shift from a gas, the clean face's work function is added. A shift is this line less the other, so that a positive one is a higher binding energy. Its initial-state part is the change in the depth of the shell's Kohn–Sham level without a hole, and its final-state part is the rest, which is negative where the hole is better screened. Satellites, multiplets and vibrations are left out.", "method": "Plane-wave PAW DFT in VASP 6.6.1, in r²SCAN, RPBE and PBEsol, all on that one structure, with a cutoff of 450 eV, real-space projectors, Gaussian smearing of 0.15 eV, a shifted 3×3 mesh, and the Coulomb kernel cut off across the vacuum. The PAW files are Ru, Hf_sv_GW, C, N_GW and H. Each energy is the difference of two self-consistent total energies, with and without the hole (ΔSCF). The hole is spherical and has no spin, and the rest of the core is frozen. The runs have no spin. The electron goes to the Fermi level. Our own classical correction, for a charge and its mirror image with the calculated dipole, takes out the repulsion of the hole's periodic images. Charges are Bader's, from critic2, and count the hole's own. They're only a rough guide to a shift, since a hole makes its atom's basin swell, and the border between two atoms of one element moves easily. So a species' gain of Bader electrons overstates what the hole draws from the slab, most of all where its atom is bonded to the surface. A bond here is a distance within about 0.4 Å of the sum of two covalent radii.", "scale": "The calculation gives only differences, so each functional is made to match one measured line of each element, which no shift depends on: Hf 4f7/2 at 14.2 eV from the Fermi level in hafnium (as given by the X-Ray Data Booklet); N 1s at 405.52 eV in NH3 gas (as given by Jana and Herbert, 2023); C 1s at 290.84 eV in CH4 gas (as given by Wang and Chong, 2025); Ru 3d5/2 at 280 eV from the Fermi level in ruthenium (as given by the X-Ray Data Booklet).", "known_errors": "Our lab check was on faces of metals, clean and with atoms or small molecules. r²SCAN missed 19 measured shifts of the substrate's own top atoms by 0.07 eV on average, or 20% of their mean size (RPBE by 0.06 eV and PBEsol by 0.06 eV), and by 0.1 at most, and had the right sign in 15 of the 15 of 0.2 eV or more. It missed 34 binding energies by 0.20 eV on average, or 0.05% (RPBE by 0.26 eV and PBEsol by 0.27 eV), and by 0.7 at most. In a change of those from one species or surface to another it missed by 0.29 eV, or 23% of the changes' mean size. That met our own marks. It had no case like this one, with such a species on this sort of substrate, so these values' errors may be larger. A transition metal's own line in a compound is less sure: r²SCAN missed 6 measured shifts of Ti, Cr, Fe and Co between gases by 0.45 eV on average, or 18% (HSE06 by 0.30 eV). The scale of Hf is set in a metallic crystal, and carries over to other materials less well. On such scales r²SCAN's binding energies of gases were off from measurements by -0.1 to +0.1 eV for Sn, -1.2 to -0.3 eV for Ti, -1.1 to -0.3 eV for Cr, +0.3 to +0.4 eV for Fe and +0.2 to +0.9 eV for Co (at most 0.3%), and no other element was tested. A distance between such a line and another element's has that error too, and shifts between like compounds should be surer. On the molecules by which we chose the PAW files, r²SCAN's shifts differed on average from those of all-electron PySCF, whose whole core relaxes, by 0.04 eV for Hf (2%; 3 molecules; 0.25 eV in the final-state part alone), 0.04 eV for N (1%; 8 molecules; 0.02 eV in the final-state part alone), 0.05 eV for C (1%; 10 molecules; 0.03 eV in the final-state part alone) and 0.34 eV for Ru (5%; 3 molecules; 0.07 eV in the final-state part alone). In tests on Al, Cu or Ru, a line moved by 0.02 eV on average and 0.07 at most with the holes twice as far apart, at the same coverage (6 holes, in PBEsol); by 0.01 eV on average and 0.02 at most with a finer k-mesh (6 holes, in PBEsol); by 0.04 eV on average and 0.14 at most with a cutoff of 600 eV and exact projectors (6 holes, in r²SCAN). At the top of a tall species the holes' distance moved one by 0.11 eV. No thicker slab of a metal was tested. No shift of a surface species from a free molecule was checked against measurements, and such a one also has the error of the face's vacuum level. The lines are for this coverage, and include the field of the species in the other cells. In three PBEsol tests outside metals, a quarter of the coverage moved a line by 0.14 to 0.37 eV, or 14 to 27% of the species' change to the vacuum level. A line also depends on its structure: bonds 0.02 Å shorter moved one molecule's Hf 4f by 0.22 eV.", "substrate": {"about": "Its own lines are of a hole in a supercell of 96 atoms of the bulk crystal, at the slab's calculated lattice. The scales' crystals have lattices of their own, so even a pure metal's line can differ a little from the one that sets its scale.", "binding_energy_eV": {"Ru 3d5/2": {"r²SCAN": 279.99, "RPBE": 280.0, "PBEsol": 279.99}}, "clean_face's_work_function_eV": {"r²SCAN": 5.05, "RPBE": 4.87, "PBEsol": 5.17}, "work_function_with_the_species_in_r²SCAN_eV": 3.16}, "lines": [{"line": "Hf 4f7/2", "atom": "Hf1", "which_is": "Hf in C6H18HfN3, bonded to 3 N, and to 3 Ru of the surface", "atoms_like_it_with_itself": 1, "bond_lengths_ang": {"N": [2.05, 2.13, 2.13], "surface Ru": [2.61, 2.85, 2.87]}, "height_over_the_clean_face's_outermost_heavy_atom_ang": 2.3, "binding_energy_eV": {"r²SCAN": 14.88, "RPBE": 14.8, "PBEsol": 14.7}, "shifts": [{"from": "free Hf(NMe2)4's Hf bonded to 4 N", "eV": {"r²SCAN": -0.26, "RPBE": -0.34, "PBEsol": -0.05}, "initial-state_part_in_r²SCAN_eV": 2.21, "final-state_part_in_r²SCAN_eV": -2.47}], "in_r²SCAN": {"bader_charge_without_and_with_the_hole_e": [2.03, 1.76], "species'_gain_of_bader_electrons_with_the_hole": 1.1, "correction_for_the_hole's_images_already_included_eV": 0.0}}, {"line": "N 1s", "atom": "N2", "which_is": "N in C2H6N, bonded to 2 C, and to 2 Ru of the surface", "atoms_like_it_with_itself": 1, "bond_lengths_ang": {"C": [1.46, 1.46], "surface Ru": [2.11, 2.21]}, "height_over_the_clean_face's_outermost_heavy_atom_ang": 1.8, "binding_energy_eV": {"r²SCAN": 398.44, "RPBE": 398.49, "PBEsol": 398.67}, "shifts": [{"from": "free Hf(NMe2)4's N bonded to 2 C and Hf", "eV": {"r²SCAN": 0.53, "RPBE": 0.45, "PBEsol": 0.71}, "initial-state_part_in_r²SCAN_eV": 3.2, "final-state_part_in_r²SCAN_eV": -2.67}], "in_r²SCAN": {"bader_charge_without_and_with_the_hole_e": [-1.08, -1.13], "species'_gain_of_bader_electrons_with_the_hole": 0.71, "correction_for_the_hole's_images_already_included_eV": -0.01}}, {"line": "C 1s", "atom": "C3", "which_is": "C in C2H6N, bonded to 3 H and N", "atoms_like_it_with_itself": 2, "bond_lengths_ang": {"H": [1.1, 1.1, 1.1], "N": [1.46]}, "height_over_the_clean_face's_outermost_heavy_atom_ang": 2.7, "binding_energy_eV": {"r²SCAN": 285.28, "RPBE": 285.23, "PBEsol": 285.2}, "shifts": [{"from": "free Hf(NMe2)4's C bonded to 3 H and N (the mean of 8 such atoms, at 290.92 eV in r²SCAN, which lie from 290.85 to 290.98)", "eV": {"r²SCAN": -0.59, "RPBE": -0.74, "PBEsol": -0.52}, "initial-state_part_in_r²SCAN_eV": 1.89, "final-state_part_in_r²SCAN_eV": -2.48}], "in_r²SCAN": {"bader_charge_without_and_with_the_hole_e": [0.31, -0.78], "species'_gain_of_bader_electrons_with_the_hole": 0.62, "range_of_the_like_atoms'_initial-state_shifts_from_this_one_eV": [0.0, 0.28], "correction_for_the_hole's_images_already_included_eV": -0.02}}, {"line": "N 1s", "atom": "N4", "which_is": "N in C6H18HfN3, bonded to 2 C and Hf, and to Ru of the surface", "atoms_like_it_with_itself": 2, "bond_lengths_ang": {"C": [1.46, 1.46], "Hf": [2.13], "surface Ru": [2.26]}, "height_over_the_clean_face's_outermost_heavy_atom_ang": 2.4, "binding_energy_eV": {"r²SCAN": 398.6, "RPBE": 398.62, "PBEsol": 398.75}, "shifts": [{"from": "free Hf(NMe2)4's N bonded to 2 C and Hf", "eV": {"r²SCAN": 0.69, "RPBE": 0.58, "PBEsol": 0.79}, "initial-state_part_in_r²SCAN_eV": 2.96, "final-state_part_in_r²SCAN_eV": -2.27}], "in_r²SCAN": {"bader_charge_without_and_with_the_hole_e": [-1.24, -1.2], "species'_gain_of_bader_electrons_with_the_hole": 0.68, "correction_for_the_hole's_images_already_included_eV": -0.01}}, {"line": "N 1s", "atom": "N5", "which_is": "N in C6H18HfN3, bonded to 2 C and Hf", "atoms_like_it_with_itself": 1, "bond_lengths_ang": {"C": [1.44, 1.45], "Hf": [2.05]}, "height_over_the_clean_face's_outermost_heavy_atom_ang": 3.9, "doubt": "With a hole in every cell the work function is under 2 eV, so the species probably draws too many electrons. In one such test, putting the holes twice as far apart cut those by 30%, and the line by 0.11 eV.", "binding_energy_eV": {"r²SCAN": 398.04, "RPBE": 398.04, "PBEsol": 398.15}, "shifts": [{"from": "free Hf(NMe2)4's N bonded to 2 C and Hf", "eV": {"r²SCAN": 0.13, "RPBE": 0.0, "PBEsol": 0.19}, "initial-state_part_in_r²SCAN_eV": 1.79, "final-state_part_in_r²SCAN_eV": -1.66}], "in_r²SCAN": {"bader_charge_without_and_with_the_hole_e": [-1.31, -1.2], "species'_gain_of_bader_electrons_with_the_hole": 0.73, "correction_for_the_hole's_images_already_included_eV": -0.1}}, {"line": "C 1s", "atom": "C6", "which_is": "C in C6H18HfN3, bonded to 3 H and N", "atoms_like_it_with_itself": 1, "bond_lengths_ang": {"H": [1.09, 1.1, 1.1], "N": [1.44]}, "height_over_the_clean_face's_outermost_heavy_atom_ang": 4.0, "doubt": "With a hole in every cell the work function is under 2 eV, so the species probably draws too many electrons. In one such test, putting the holes twice as far apart cut those by 30%, and the line by 0.11 eV. The hole draws much of an electron from the slab, although it lies over 4 Å above the surface. That state may be weak in a spectrum, whose main line would then lie higher.", "binding_energy_eV": {"r²SCAN": 285.73, "RPBE": 285.69, "PBEsol": 285.62}, "shifts": [{"from": "free Hf(NMe2)4's C bonded to 3 H and N (the mean of 8 such atoms, at 290.92 eV in r²SCAN, which lie from 290.85 to 290.98)", "eV": {"r²SCAN": -0.14, "RPBE": -0.28, "PBEsol": -0.1}, "initial-state_part_in_r²SCAN_eV": 1.53, "final-state_part_in_r²SCAN_eV": -1.67}], "in_r²SCAN": {"bader_charge_without_and_with_the_hole_e": [0.38, -0.76], "species'_gain_of_bader_electrons_with_the_hole": 0.65, "correction_for_the_hole's_images_already_included_eV": -0.1}}, {"line": "C 1s", "atom": "C7", "which_is": "C in C6H18HfN3, bonded to 3 H and N", "atoms_like_it_with_itself": 5, "bond_lengths_ang": {"H": [1.1, 1.1, 1.1], "N": [1.45]}, "height_over_the_clean_face's_outermost_heavy_atom_ang": 5.2, "doubt": "With a hole in every cell the work function is under 2 eV, so the species probably draws too many electrons. In one such test, putting the holes twice as far apart cut those by 30%, and the line by 0.11 eV. The hole draws much of an electron from the slab, although it lies over 4 Å above the surface. That state may be weak in a spectrum, whose main line would then lie higher.", "binding_energy_eV": {"r²SCAN": 286.43, "RPBE": 286.34, "PBEsol": 286.28}, "shifts": [{"from": "free Hf(NMe2)4's C bonded to 3 H and N (the mean of 8 such atoms, at 290.92 eV in r²SCAN, which lie from 290.85 to 290.98)", "eV": {"r²SCAN": 0.56, "RPBE": 0.36, "PBEsol": 0.56}, "initial-state_part_in_r²SCAN_eV": 2.02, "final-state_part_in_r²SCAN_eV": -1.46}], "in_r²SCAN": {"bader_charge_without_and_with_the_hole_e": [0.36, -0.77], "species'_gain_of_bader_electrons_with_the_hole": 0.79, "range_of_the_like_atoms'_initial-state_shifts_from_this_one_eV": [-0.05, 0.05], "correction_for_the_hole's_images_already_included_eV": -0.11}}, {"line": "Ru 3d5/2", "atom": "Ru8", "which_is": "surface Ru bonded to 9 Ru, and to N and Hf of the species", "atoms_like_it_with_itself": 2, "bond_lengths_ang": {"Ru": "2.63 to 2.87", "species N": [2.24], "species Hf": [2.85]}, "height_over_the_clean_face's_outermost_heavy_atom_ang": 0.1, "binding_energy_eV": {"r²SCAN": 279.81, "RPBE": 279.81, "PBEsol": 279.83}, "shifts": [{"from": "the substrate's own line", "eV": {"r²SCAN": -0.19, "RPBE": -0.18, "PBEsol": -0.16}, "initial-state_part_in_r²SCAN_eV": -0.21, "final-state_part_in_r²SCAN_eV": 0.02}], "in_r²SCAN": {"bader_charge_without_and_with_the_hole_e": [0.0, -0.26], "correction_for_the_hole's_images_already_included_eV": 0.0}}, {"line": "Ru 3d5/2", "atom": "Ru9", "which_is": "surface Ru bonded to 9 Ru, and to Hf of the species", "atoms_like_it_with_itself": 1, "bond_lengths_ang": {"Ru": "2.60 to 2.83", "species Hf": [2.61]}, "height_over_the_clean_face's_outermost_heavy_atom_ang": 0.0, "binding_energy_eV": {"r²SCAN": 279.54, "RPBE": 279.55, "PBEsol": 279.56}, "shifts": [{"from": "the substrate's own line", "eV": {"r²SCAN": -0.45, "RPBE": -0.45, "PBEsol": -0.44}, "initial-state_part_in_r²SCAN_eV": -0.47, "final-state_part_in_r²SCAN_eV": 0.02}], "in_r²SCAN": {"bader_charge_without_and_with_the_hole_e": [-0.38, -0.63], "correction_for_the_hole's_images_already_included_eV": 0.0}}, {"line": "Ru 3d5/2", "atom": "Ru10", "which_is": "surface Ru bonded to 9 Ru, and to N of the species", "atoms_like_it_with_itself": 2, "bond_lengths_ang": {"Ru": "2.58 to 2.81", "species N": [2.21]}, "height_over_the_clean_face's_outermost_heavy_atom_ang": 0.1, "binding_energy_eV": {"r²SCAN": 279.76, "RPBE": 279.77, "PBEsol": 279.79}, "shifts": [{"from": "the substrate's own line", "eV": {"r²SCAN": -0.24, "RPBE": -0.23, "PBEsol": -0.2}, "initial-state_part_in_r²SCAN_eV": -0.18, "final-state_part_in_r²SCAN_eV": -0.06}], "in_r²SCAN": {"bader_charge_without_and_with_the_hole_e": [0.11, -0.17], "range_of_the_like_atoms'_initial-state_shifts_from_this_one_eV": [0.0, 0.06], "correction_for_the_hole's_images_already_included_eV": 0.0}}], "agreement_of_the_functionals": {"shifts_whose_sign_they_agree_on": 7, "shifts_whose_sign_they_disagree_on": 0, "other_shifts_within_0.1_eV_of_zero_in_one_or_more": 3, "their_mean_span": "0.16 eV, or 44% of the shifts' mean size"}, "clean_face's_top_atoms'_binding_energies_in_r²SCAN_eV": ["Ru bonded to 9 Ru, 0.0 Å deep: 279.65", "Ru bonded to 12 Ru, 2.0 Å deep: 280.16"], "structure": {"about": "In Å, with z along the outward normal. The atoms with lines are numbered, and the rest of the species and the slab's nearest atoms follow.", "cell_ang": [[10.788, 0.0, 0.0], [-5.394, 9.343, 0.0], [0.0, 0.0, 23.0]], "atoms": ["Hf1 0.00 0.00 0.00", "N2 3.90 1.79 -0.52", "C3 4.00 0.65 0.40", "N4 -0.38 2.10 0.05", "N5 1.04 -0.75 1.60", "C6 1.93 -1.88 1.71", "C7 0.86 -0.07 2.86", "Ru8 -1.72 -0.67 -2.17", "Ru9 1.09 -0.62 -2.29", "Ru10 2.49 1.73 -2.23", "H 2.93 -1.58 2.08", "H 1.54 -2.63 2.42", "H 2.06 -2.36 0.74", "H 0.47 -0.74 3.64", "H 0.14 0.76 2.77", "H 1.80 0.36 3.25", "C 4.07 3.00 0.28", "H 3.90 -0.31 -0.12", "H 4.97 0.65 0.91", "H 3.20 0.68 1.15", "H 5.11 3.12 0.60", "H 3.43 2.98 1.18", "H 3.78 3.93 -0.26", "C -1.75 -2.36 0.51", "N -1.89 -0.98 0.04", "C -3.11 -0.44 0.64", "H -0.81 -2.81 0.17", "H -2.57 -3.00 0.13", "H -1.77 -2.40 1.61", "H -3.28 0.59 0.33", "H -3.98 -1.03 0.31", "H -3.06 -0.50 1.74", "C 0.80 2.76 0.61", "C -1.56 2.78 0.56", "H 1.70 2.18 0.40", "H 0.94 3.76 0.16", "H 0.69 2.89 1.70", "H -2.48 2.36 0.15", "H -1.60 2.74 1.66", "H -1.54 3.85 0.26", "Ru 3.76 4.11 -2.34", "Ru 5.08 1.73 -2.27", "Ru 3.74 -0.65 -2.34", "Ru -0.31 1.83 -2.19", "Ru -3.02 -2.95 -2.33", "Ru 1.05 4.10 -2.32", "Ru -0.26 -2.94 -2.33", "Ru 1.05 -2.15 -4.38", "Ru -0.29 0.18 -4.34", "Ru 2.40 0.19 -4.38", "Ru -3.01 1.74 -2.32", "Ru 3.76 2.51 -4.38", "Ru -1.66 4.11 -2.33", "Ru -4.35 -0.61 -2.33", "Ru -1.64 -2.16 -4.36", "Ru 2.38 -2.93 -2.31", "Ru 1.06 2.49 -4.34", "Ru -2.98 0.18 -4.36", "Ru -4.31 4.08 -2.33"]}, "run_times": ["the ground state of a slab in VASP, in PBEsol and then RPBE and then r²SCAN (101 atoms): 3,302 s on 16 vCPUs (AMD EPYC).", "a core hole of a slab in VASP, in PBEsol and then RPBE and then r²SCAN, 10 runs (101 atoms): 1,718 to 2,923 s each on 16 vCPUs (AMD EPYC, Intel Xeon)."]}